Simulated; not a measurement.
{"formula": "NbTe2", "space_group": "P-3m1", "property": "one free layer's structure and bands, and the energy to peel it off the crystal", "method": {"name": "r²SCAN+rVV10", "program": "dft", "known_error": "Layers with moments or a Hubbard U are all but untested against measurement, and in our tests of r²SCAN+rVV10 on others its exfoliation energies lay within the wide scatter of measurements for three crystals and 35% under the one measurement for a fourth, and of gapless layers only graphene has been compared, whose work function it put 0.3 eV too low."}, "notes": ["The layer's values leave out spin–orbit coupling.", "The free layer keeps the order of spins that it has within the crystal, though the crystal as a whole is antiferromagnetic, and no other was tried.", "r²SCAN can give a metal moments that the real one lacks, so the layer's may be false, and so may the bands that it has with them.", "The shortest contact between the crystal's layers is Te–Te.", "The layer was relaxed with about 14 Å of vacuum between its images, keeping its symmetry, and wasn't tested for distortions or unstable vibrations. Its cell is converged to about 0.3% by its stress, with any steps made between relaxations in fixed cells.", "The space group and the ground state are the bulk crystal's, as are the sizes of the errors in the later notes, though their warnings about the method hold for the layer too.", "The remaining notes are on the crystal's structure and ground state.", "A real form can lie above another if it is made at high pressure or temperature. DFT can also misrank two forms, as r²SCAN puts rutile above anatase, and hcp Co above bcc."], "caution": "The crystal's structure or ground state is in some doubt; see the notes after the results.", "structure": {"free_layer": {"layer_group_in_its_standard_setting": "p-3m1", "cell": {"a": 3.687, "b": 3.687, "gamma": 120.0}, "columns": ["element", "x", "y", "height_Å", "moment_within_its_sphere_μB"], "atoms": [["Nb", 0.0, 0.0, 0.0, 0.37], ["Te", 0.3333, 0.6667, -1.823, -0.02], ["Te", 0.6667, 0.3333, 1.823, -0.02]], "relaxed_in": "r²SCAN+rVV10"}, "bulk_crystal": {"cell": {"a": 3.696, "c": 6.896}, "sites": [["Nb", "1a", 0, 0, 0], ["Te", "2d", "1/3", "2/3", 0.263]], "relaxed_in": "r²SCAN+rVV10", "starting_structure": "a calculated one from the Materials Project"}}, "values": {"exfoliation_energy_meV_per_Å2": 24.0, "exfoliation_energy_meV_per_atom": 94, "layer_band_gap_eV": 0.0, "layer_states_at_fermi_level_per_eV_per_atom": 0.48, "layer_work_function_eV": 4.69, "layer_magnetic_order": "ferromagnetic", "layer_net_moment_μB_per_formula_unit": 0.47, "layer_thickness_between_outermost_nuclei_Å": 3.65, "layer_strain_when_freed_percent": -0.2, "layer_spacing_in_the_crystal_Å": 6.9, "shortest_contact_between_layers_Å": 3.9}, "ground_state": {"method": "r²SCAN+rVV10", "program": "dft", "energy_above_hull_meV_per_atom": 33, "magnetic_order": "antiferromagnetic", "kind_of_order_is_decided_in_this_method": false}, "notes_on_the_results": {"notes": ["The remaining notes are on the crystal's structure and ground state.", "The crystal lies 33 meV per atom above another structure of this formula, a measured one (COD 2310357) in space group C2/m.", "The magnetic order is undecided, since the lowest states are too close to rank with confidence. Only some starts reach its moments, and DFT often gives such a metal moments that the real one lacks, so this one's may not be real."]}, "run_times": {"this_property": ["r²SCAN+rVV10 single point, 7 runs (6 atoms, 1,125 k-points, spin-polarised): 11 s to 6.2 min each on 16 vCPUs (AMD EPYC), summing to 13 min.", "r²SCAN+rVV10 single point, 2 runs (3 atoms, 225 k-points, spin-polarised, cell with vacuum): 18 to 23 s each on 4 vCPUs (AMD EPYC).", "r²SCAN+rVV10 relaxation in a fixed cell, 3 runs (3 atoms, 225 k-points, spin-polarised, cell with vacuum, 3 steps): 10 to 27 s each on 16 vCPUs (AMD EPYC), summing to 51 s.", "r²SCAN+rVV10 single point with band energies (3 atoms, 225 k-points, bands at 115 k-points, spin-polarised, cell with vacuum): 20 s on 16 vCPUs (AMD EPYC).", "Together these used 4.0 vCPU-hours."]}}